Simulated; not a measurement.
{"formula": "Na", "space_group": "Im-3m", "property": "the elastic constants, and the bulk, shear and Young's moduli", "method": {"name": "small strains, starting from the crystal as relaxed in rVV10", "program": "VASP 6.6.1", "run_in": "rVV10", "as_run": ["VASP strained the relaxed crystal, in rVV10."], "in_general": "The cell is strained slightly along each independent direction, its atoms are relaxed, and the elastic constants are read from the stresses, in the ground state's own method and magnetic order. The moduli are Hill's means for a dense polycrystal at 0 K. They say how a perfect crystal gives at first, and nothing of when it yields or breaks. Our DFT code, VASP or ABINIT gives the forces and stresses, and our own scripts fit the constants to them. Outside our DFT code they also relax the atoms, and they correct VASP's stress for its cutoff."}, "notes": ["VASP strained the relaxed crystal, in rVV10."], "caution": "Some of these results are doubtful; see the notes after them.", "values": {"bulk_modulus_in_GPa": 8.6, "shear_modulus_in_GPa": 3.0, "Young's_modulus_in_GPa": 8.0}, "structure": {"cell": {"a": 4.13}, "sites": [["Na", "2a", 0, 0, 0]], "relaxed_in": "rVV10", "starting_structure": "a measured one from the Crystallography Open Database"}, "notes_on_the_results": {"notes": ["Elastic constants in GPa (atoms relaxed under strains of about 2%): C₁₁ = 9.6, C₁₂ = 8.1, C₄₄ = 6.6.", "A polycrystal, by Hill's mean: bulk modulus 8.6 GPa, shear modulus 3.0 GPa, Young's modulus 8.0 GPa, Poisson's ratio 0.34. The crystal is so anisotropic that the mean is only a rough guide, since Reuss's and Voigt's bounds put the shear modulus between 1.7 and 4.3 GPa."]}, "run_times": {"this_calculation": ["The learned potential PET-OMat, finite-difference Hessian to precondition DFT's relaxation, 2 runs (1 atom): 1 s each on 4 vCPUs (Intel Xeon).", "VASP, rVV10 relaxation in a fixed cell for the elastic constants, 2 runs (1 atom, 23×23×23 k-mesh, 1 step): 3.2 to 3.4 min each on 4 vCPUs (AMD EPYC).", "Together these used 27 vCPU-minutes."]}}